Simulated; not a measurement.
{"material": "amorphous SiO₂/largely crystalline HfO₂ with an oxide layer of 50% Ga and 50% Lu", "family": "dipole layers between amorphous silica and largely crystalline hafnia", "design": {"dopant": "Ga", "codopant": "Lu", "share": 50}, "added_cations_1e14_per_cm2": {"Ga": 3.63, "Lu": 3.63}, "method": "Learned potentials made this structure. NEP89 quenched the two films, and PET-MAD relaxed them, and then, with every mass set to 25 u, melted the middle of the stack at 5000 K, held it at 3200 K for 4.5 ps, cooled it to 1400 K in 9 ps and then to 100 K, and relaxed it. r²SCAN at 500 eV (PAW, Γ point, dipole correction) then relaxed it for up to 12 steps, towards 0.12 eV/Å. Atoms tagged 0 stayed where the potentials put them, and those tagged 2 moved as one body. The undoped stacks' and crystalline oxides' values were calculated beforehand in the DFT code, with the same PAW files. A threshold shift is the vacuum step of a blank, which is the same stack with a layer of HfO₂, less this stack's.", "check_against_measurements": "This method missed its check: for six elements, differences between mean shifts were 0.32 V off, where 0.25 was allowed and predicting no change gives 0.44. That supports a large change's direction, and not its size. The other quantities are unchecked. No measured shift was compared for Ga. No measured shift was compared for Lu.", "limits": "There is no silicon channel, gate metal or fixed charge, and the layer was put at the interface by hand. The potentials have no explicit long-range electrostatics. PET-MAD's energies favour large dipoles more than r²SCAN's do, so it probably exaggerates differences between layers. The slab's free faces can set its gap. The melt's height is fixed by an assumed volume for each oxide, which the added thickness mostly repeats.", "note": "This is one small glass. Its step scatters from glass to glass by 0.6 to 1.2 V, depending on the layer, so only the mean of many is a prediction. A state's shares are as the DFT code divides it among the atoms, and another division would give other shares.", "zero_of_the_shifts": "The blank only adds HfO₂ to HfO₂, which should shift nothing, yet its vacuum step lies 0.26 ± 0.05 V from that of the stack with no layer, for an unknown cause. So the zero of these shifts is unsure by about that much, and those from the blank were mostly more negative than the measured ones.", "threshold_shift_of_all_cells_V": {"mean": 0.022, "standard_error": 0.071, "cells": 127, "mean_from_the_stack_with_no_layer": 0.288}, "r2SCAN": {"vacuum_step_hafnia_less_silica_eV": -2.054, "slab_gap_eV": 4.117, "highest_filled_state_shares": {"Si": 0.03, "O": 0.87, "Hf": 0.0, "Ga": 0.0, "Lu": 0.09}, "lowest_empty_state_shares": {"Si": 0.0, "O": 0.42, "Hf": 0.57, "Ga": 0.01, "Lu": 0.01}, "threshold_shift_V": 0.574, "largest_force_left_eV_per_angstrom": 0.418, "dopants": {"Ga": {"effective_coordination_number": 4.26, "oxygen_bond_angstrom": 1.855, "share_of_its_oxygens_on_Si": 0.5, "share_of_its_oxygens_on_Hf": 0.56}, "Lu": {"effective_coordination_number": 4.75, "oxygen_bond_angstrom": 2.183, "share_of_its_oxygens_on_Si": 0.62, "share_of_its_oxygens_on_Hf": 0.44}}, "Si_O_Si_bridges": 39, "oxygens_on_one_Si": 18, "O_O_bonds": 0}, "structure_from_the_learned_potentials": {"cell_angstrom": [10.5, 10.5, 29.0], "elements": "Si O Si O O O O O O Si O O Si O O O Si O O O Si O O O Si O O O O O Si O Si Si Si Si Si Si O O O O O Si Si O O O Si O O Si O Si Si O O Si O Si O O O O Si O O O O O Si O O Hf O O O O O O O O Hf Hf O Hf O O Hf O O O O O O O O O Hf Hf Hf Hf Hf Hf Hf O Hf O O O O O Hf Hf Hf Hf O O O Hf O O O Hf O O O Hf O O O O O Hf Hf O O O O Hf O Hf O O Ga O O O Ga Lu O Lu O O O O Ga Lu O Lu O O O Ga", "tags": "00101001100001000111111100000101000011100011011011010110011001000110111021122122111211212121211222121211122111121121221122221122221212211212122111111111111111111111", "positions_angstrom": [[4.132, 8.754, 6.031], [2.688, 8.373, 5.329], [0.001, 10.047, 12.591], [7.721, 10.191, 6.392], [0.164, 0.355, 14.094], [3.812, 10.216, 6.638], [1.936, 1.716, 6.149], [4.067, 3.323, 10.198], [4.314, 8.434, 12.321], [5.612, 3.394, 6.743], [0.353, 2.418, 8.239], [10.269, 0.332, 6.745], [8.254, 7.881, 8.566], [9.181, 2.846, 10.41], [8.756, 3.938, 8.001], [3.432, 5.638, 8.449], [9.342, 2.672, 8.832], [1.753, 2.443, 10.697], [2.488, 2.31, 13.36], [6.167, 1.873, 10.478], [1.211, 6.007, 11.761], [7.123, 6.51, 12.473], [8.055, 2.235, 12.853], [1.539, 6.23, 10.179], [0.407, 1.832, 6.701], [3.043, 1.366, 8.418], [9.001, 9.326, 8.549], [4.945, 4.82, 6.319], [0.233, 7.231, 5.65], [9.575, 8.818, 13.229], [9.237, 6.753, 6.089], [3.338, 8.094, 9.811], [8.638, 3.799, 6.374], [2.546, 6.866, 9.074], [3.883, 5.871, 6.894], [1.753, 7.31, 6.176], [0.212, 7.24, 16.469], [5.336, 0.586, 11.127], [3.755, 0.817, 10.837], [9.83, 2.774, 5.873], [2.514, 5.866, 5.999], [5.71, 3.415, 8.347], [0.044, 2.847, 12.61], [1.598, 3.017, 12.22], [7.04, 8.724, 6.173], [2.812, 10.05, 14.615], [1.445, 9.633, 12.114], [8.46, 1.379, 8.354], [5.683, 3.358, 9.947], [9.68, 0.535, 11.626], [4.424, 7.41, 6.919], [6.833, 6.234, 10.875], [5.634, 8.903, 5.368], [7.056, 3.3, 16.865], [9.29, 2.135, 11.87], [9.16, 6.843, 7.712], [8.917, 5.226, 5.661], [3.123, 1.997, 9.944], [7.928, 7.077, 9.959], [3.354, 1.25, 6.85], [6.888, 8.104, 7.694], [5.6, 0.46, 12.686], [7.098, 3.296, 6.077], [4.581, 2.198, 6.338], [8.854, 0.055, 7.504], [1.944, 4.613, 12.349], [5.587, 9.63, 10.374], [1.863, 7.658, 7.796], [6.537, 4.627, 10.555], [2.0, 6.986, 12.771], [4.653, 8.33, 10.718], [8.114, 7.74, 5.426], [9.156, 1.503, 23.617], [6.852, 1.232, 18.407], [8.041, 8.466, 20.096], [6.347, 1.501, 23.667], [9.156, 5.005, 23.614], [4.778, 5.732, 15.189], [1.417, 3.252, 21.855], [3.912, 8.502, 23.618], [8.247, 1.45, 19.984], [7.851, 10.099, 15.11], [7.126, 8.92, 16.693], [10.451, 10.25, 23.244], [10.398, 5.138, 19.784], [4.413, 3.44, 19.456], [3.907, 1.508, 23.613], [5.209, 5.325, 18.801], [7.784, 1.503, 22.144], [5.71, 10.151, 17.886], [3.948, 6.751, 21.658], [0.446, 2.986, 18.592], [9.162, 8.504, 23.617], [5.826, 3.063, 17.963], [1.611, 1.629, 16.237], [3.904, 5.006, 23.618], [6.346, 5.001, 23.668], [3.942, 3.259, 21.658], [5.894, 6.077, 16.863], [5.201, 6.752, 23.244], [3.591, 8.986, 16.258], [2.535, 5.003, 22.142], [9.223, 3.468, 19.596], [8.962, 6.728, 19.377], [4.257, 6.983, 19.555], [6.667, 3.252, 21.854], [10.454, 6.752, 23.239], [10.19, 6.271, 17.659], [4.349, 7.49, 17.527], [8.288, 2.885, 17.853], [3.005, 10.197, 17.9], [9.193, 3.251, 21.66], [1.443, 4.79, 18.434], [1.836, 1.55, 18.149], [7.784, 5.003, 22.143], [4.32, 10.226, 19.576], [9.196, 10.251, 21.66], [1.097, 5.003, 23.665], [9.537, 8.435, 16.302], [9.269, 9.983, 19.599], [1.096, 1.501, 23.671], [6.353, 8.504, 23.669], [6.67, 10.251, 21.852], [5.196, 3.253, 23.242], [5.416, 1.469, 19.809], [7.113, 7.25, 15.343], [6.672, 6.754, 21.857], [5.204, 10.251, 23.242], [1.42, 10.253, 21.855], [3.946, 10.249, 21.661], [10.399, 8.252, 19.414], [9.196, 6.754, 21.657], [2.846, 5.162, 19.916], [2.539, 8.504, 22.144], [2.533, 1.503, 22.144], [2.858, 1.395, 19.995], [7.91, 4.978, 19.964], [1.423, 6.754, 21.85], [5.29, 8.534, 20.011], [10.447, 3.251, 23.244], [2.721, 8.476, 19.903], [7.788, 8.503, 22.145], [1.103, 8.501, 23.667], [2.021, 5.415, 16.697], [1.437, 8.968, 18.661], [5.426, 6.932, 10.525], [1.523, 8.177, 16.945], [7.334, 7.222, 17.905], [2.665, 8.722, 13.167], [2.526, 5.732, 14.721], [0.523, 0.13, 18.805], [6.871, 1.152, 14.093], [10.143, 5.973, 12.071], [0.292, 6.583, 14.99], [3.29, 7.682, 14.73], [5.411, 9.108, 15.487], [9.576, 9.676, 14.992], [9.034, 6.77, 13.582], [3.0, 3.283, 18.143], [5.482, 7.398, 13.989], [6.774, 1.966, 16.032], [8.236, 10.265, 17.902], [7.207, 4.71, 16.224], [1.889, 1.118, 14.566]]}, "structure_after_r2SCAN": {"cell_angstrom": [10.5, 10.5, 29.0], "elements": "Si O Si O O O O O O Si O O Si O O O Si O O O Si O O O Si O O O O O Si O Si Si Si Si Si Si O O O O O Si Si O O O Si O O Si O Si Si O O Si O Si O O O O Si O O O O O Si O O Hf O O O O O O O O Hf Hf O Hf O O Hf O O O O O O O O O Hf Hf Hf Hf Hf Hf Hf O Hf O O O O O Hf Hf Hf Hf O O O Hf O O O Hf O O O Hf O O O O O Hf Hf O O O O Hf O Hf O O Ga O O O Ga Lu O Lu O O O O Ga Lu O Lu O O O Ga", "tags": "00101001100001000111111100000101000011100011011011010110011001000110111021122122111211212121211222121211122111121121221122221122221212211212122111111111111111111111", "positions_angstrom": [[4.132, 8.754, 6.031], [2.688, 8.373, 5.329], [0.052, 9.966, 12.44], [7.721, 10.191, 6.392], [0.279, 0.305, 13.924], [3.812, 10.216, 6.638], [1.936, 1.716, 6.149], [4.125, 3.295, 10.24], [4.438, 8.466, 12.15], [5.612, 3.394, 6.743], [0.353, 2.418, 8.239], [10.269, 0.332, 6.745], [8.254, 7.881, 8.566], [9.21, 2.846, 10.412], [8.756, 3.938, 8.001], [3.432, 5.638, 8.449], [9.342, 2.672, 8.832], [1.786, 2.406, 10.626], [2.62, 2.361, 13.204], [6.247, 1.844, 10.376], [1.237, 6.023, 11.704], [7.205, 6.496, 12.427], [8.114, 2.11, 12.823], [1.488, 6.248, 10.121], [0.407, 1.832, 6.701], [3.043, 1.366, 8.418], [9.001, 9.326, 8.549], [4.945, 4.82, 6.319], [0.233, 7.231, 5.65], [9.636, 8.758, 13.128], [9.237, 6.753, 6.089], [3.372, 8.074, 9.768], [8.638, 3.799, 6.374], [2.546, 6.866, 9.074], [3.883, 5.871, 6.894], [1.753, 7.31, 6.176], [0.674, 7.214, 16.258], [5.458, 0.508, 10.943], [3.862, 0.791, 10.804], [9.83, 2.774, 5.873], [2.514, 5.866, 5.999], [5.71, 3.415, 8.347], [0.106, 2.77, 12.577], [1.632, 3.018, 12.121], [7.04, 8.724, 6.173], [2.921, 10.085, 14.352], [1.487, 9.557, 11.926], [8.46, 1.379, 8.354], [5.73, 3.338, 9.935], [9.74, 0.481, 11.496], [4.424, 7.41, 6.919], [6.905, 6.198, 10.836], [5.634, 8.903, 5.368], [7.548, 3.55, 16.392], [9.341, 2.058, 11.832], [9.16, 6.843, 7.712], [8.917, 5.226, 5.661], [3.186, 1.971, 9.936], [7.985, 7.071, 9.955], [3.354, 1.25, 6.85], [6.888, 8.104, 7.694], [5.857, 0.225, 12.444], [7.098, 3.296, 6.077], [4.581, 2.198, 6.338], [8.854, 0.055, 7.504], [1.945, 4.614, 12.251], [5.642, 9.595, 10.091], [1.863, 7.658, 7.796], [6.603, 4.59, 10.556], [2.172, 6.969, 12.62], [4.751, 8.309, 10.551], [8.114, 7.74, 5.426], [9.452, 1.711, 23.298], [7.129, 1.538, 17.965], [8.328, 8.653, 19.795], [6.644, 1.709, 23.348], [9.453, 5.214, 23.295], [5.04, 5.726, 15.0], [1.714, 3.46, 21.536], [4.209, 8.71, 23.299], [8.484, 1.683, 19.634], [8.068, 10.073, 15.126], [7.095, 9.007, 16.631], [10.748, 10.458, 22.924], [10.717, 5.28, 19.618], [4.754, 3.791, 19.1], [4.204, 1.716, 23.294], [5.499, 5.65, 18.602], [8.081, 1.711, 21.825], [5.847, 10.543, 17.529], [4.245, 6.959, 21.339], [0.748, 3.179, 18.338], [9.459, 8.712, 23.298], [6.247, 3.641, 17.475], [1.794, 1.801, 15.953], [4.201, 5.214, 23.299], [6.642, 5.209, 23.349], [4.238, 3.467, 21.339], [6.259, 6.053, 16.582], [5.498, 6.96, 22.924], [3.831, 9.15, 15.94], [2.832, 5.212, 21.823], [9.511, 3.656, 19.292], [9.274, 6.912, 19.084], [4.589, 7.318, 19.262], [6.964, 3.461, 21.535], [10.75, 6.96, 22.92], [10.573, 6.318, 17.483], [5.023, 7.808, 17.14], [8.696, 3.102, 17.466], [3.241, 10.388, 17.574], [9.49, 3.459, 21.341], [1.713, 4.986, 18.238], [2.082, 1.748, 17.842], [8.08, 5.211, 21.824], [4.561, 10.566, 19.24], [9.492, 10.459, 21.34], [1.394, 5.211, 23.346], [9.969, 8.363, 16.126], [9.494, 10.186, 19.276], [1.393, 1.709, 23.352], [6.65, 8.712, 23.35], [6.967, 10.46, 21.532], [5.493, 3.461, 22.922], [5.671, 1.878, 19.343], [7.216, 7.411, 15.196], [6.968, 6.962, 21.538], [5.5, 10.459, 22.923], [1.717, 10.461, 21.536], [4.243, 10.457, 21.342], [10.674, 8.467, 19.114], [9.493, 6.962, 21.338], [3.167, 5.359, 19.636], [2.836, 8.712, 21.825], [2.83, 1.711, 21.825], [3.065, 1.484, 19.697], [8.202, 5.154, 19.652], [1.72, 6.962, 21.53], [5.603, 8.871, 19.643], [10.744, 3.459, 22.925], [3.011, 8.695, 19.577], [8.085, 8.711, 21.826], [1.4, 8.709, 23.348], [2.328, 5.727, 16.528], [1.688, 9.191, 18.353], [5.499, 6.888, 10.447], [1.914, 8.265, 16.731], [7.699, 7.276, 17.676], [2.774, 8.723, 12.946], [2.783, 5.744, 14.487], [0.734, 0.336, 18.444], [6.923, 0.925, 14.01], [10.189, 6.0, 12.07], [0.606, 6.514, 14.793], [3.546, 7.718, 14.54], [5.605, 9.434, 15.108], [9.758, 9.616, 14.895], [9.127, 6.683, 13.674], [3.322, 3.455, 17.856], [5.658, 7.485, 13.773], [7.107, 2.131, 15.788], [8.339, 10.398, 17.674], [7.778, 4.926, 15.668], [1.958, 1.129, 14.329]]}, "run_times": ["melt and quench of 2 cells with the learned potential PET-MAD, 64 runs (164 atoms): 2,019 to 6,539 s each on 4 vCPUs (AMD EPYC, Intel Xeon).", "r²SCAN relaxation, 128 runs (164 atoms): 152 to 1,283 s each on 16 vCPUs (AMD EPYC, Intel Xeon).", "HSE06 single point, 3 runs (164 atoms): 629 to 732 s each on 16 vCPUs (AMD EPYC)."]}